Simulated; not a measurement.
{"material": "amorphous Hf₀.₇Nb₀.₃O₁.₈₄N₀.₂ on GaN", "family": "amorphous insulators on GaN and silicon carbide", "design": {"channel": "GaN", "host": "Hf", "guest": "Nb", "share": 0.3, "nitrogen": 0.1}, "what": "one periodic stack of amorphous Hf₀.₇Nb₀.₃O₁.₈₄N₀.₂ and GaN(0001), with two interfaces", "formula": "Ga120Hf24Nb10H18N128O70", "method": "Quenched from the melt with the learned potential PET-MAD, and partly relaxed in r²SCAN with the channel's inner planes held. The barriers use this stack's line-up, HSE06 edges for the channel, and dielectric-dependent PBE0 edges for the vibrating glass. The channel is two mirrored halves, whose backs are capped with hydrogen and face each other across a gap.", "check_against_measurements": {"summary": "Barriers for holes were compared with 18 photoemission values from three groups, mostly of simple oxides on GaN. A change of insulator within one group's values was 0.63 eV off, against 1.03 eV for predicting no change, but among the metal oxides alone it was hardly better than predicting no change. Barriers for electrons failed the same check (1.6 eV off, no better than no change), and oxynitrides, the interface's own dipole and the other properties are unchecked.", "properties": {"barrier for holes": {"bar": "missed, with an error in a change of 0.63 eV, where 0.5 was allowed and predicting no change gives 1.03", "least_change_taken_as_resolved": "0.65 eV"}}, "failed": {"barrier for electrons": "an error in a change of 1.63 eV, against a bar of 0.50 and 1.60 for predicting no change"}}, "known_limit": "Against 12 measured cases on GaN and SiC, ten of this method's conduction edges were within about 0.8 eV, as often high as low. MgO's was about 3 eV too low, and that of an oxide of Al and Ti 1.5 eV too high. So a change in the barrier for electrons between insulators was no better than predicting none.", "caveats": ["By our own rule, a cell is partly crystallised if its cations' strongest Bragg peak is over half a perfect crystal's. Glassy ones have 0.15 to 0.4 of it, and some lie between.", "The hybrid's gaps of these glasses can miss those of real films by about 2 eV either way. Silica's is 9.9 eV against a measured 8.9 (Afanas'ev and Stesmans, 2000), and MgO's barriers on GaN are 2.3 eV for holes and 0.1 for electrons, against a measured 1.2 and 2.8 (Supardan and colleagues, 2019)."], "against_photoemission": "This very pair wasn't compared. In the check's HfO₂ on GaN, the barrier for holes is 0.31 eV above the median of 2 series of measurements (whose values span 1.3 eV). Nitrogen moves the valence edge, and this design may miss by another amount.", "quench_ps": 13.8, "partly_crystallised": false, "strongest_bragg_peak_of_the_cations": 0.228, "barriers_ev": {"electrons": 0.872, "holes": 0.719}, "r2scan_gap_at_one_k_point_ev": 1.846, "largest_force_left_ev_angstrom": 0.051, "structure_from_learned_potential": {"lattice_angstrom": [[9.567, 5.524, 0.0], [-9.567, 5.524, 0.0], [0.0, 0.0, 44.48]], "sites_fractional": [["Ga", 0.0026, 0.5013, 0.6284], ["Ga", 0.1688, 0.8334, 0.6323], ["Ga", 0.9976, 0.9998, 0.6281], ["Ga", 0.1704, 0.3337, 0.6312], ["Ga", 0.3351, 0.6674, 0.6303], ["Ga", 0.3294, 0.1632, 0.6315], ["Ga", 0.5026, 0.5027, 0.632], ["Ga", 0.667, 0.836, 0.6315], ["Ga", 0.498, 0.9989, 0.632], ["Ga", 0.6665, 0.3328, 0.6276], ["Ga", 0.8334, 0.6682, 0.6295], ["Ga", 0.8327, 0.1661, 0.6304], ["N", 0.1693, 0.6686, 0.6159], ["N", 0.3327, 0.9993, 0.6165], ["N", 0.1666, 0.1674, 0.6156], ["N", 0.3353, 0.5006, 0.6165], ["N", 0.5005, 0.834, 0.6166], ["N", 0.497, 0.3329, 0.6173], ["N", 0.6674, 0.6691, 0.6164], ["N", 0.8301, 0.9991, 0.6155], ["N", 0.6639, 0.1645, 0.6154], ["N", 0.8347, 0.5019, 0.6153], ["N", 0.0021, 0.8328, 0.6168], ["N", 0.0031, 0.3336, 0.6168], ["Ga", 0.1678, 0.6678, 0.5723], ["Ga", 0.3335, 0.9999, 0.5729], ["Ga", 0.1673, 0.1673, 0.5722], ["Ga", 0.3335, 0.5, 0.5727], ["Ga", 0.5003, 0.8338, 0.5727], ["Ga", 0.4986, 0.3331, 0.5728], ["Ga", 0.6664, 0.6672, 0.5726], ["Ga", 0.8321, 0.9995, 0.5721], ["Ga", 0.6658, 0.1653, 0.5722], ["Ga", 0.8337, 0.5005, 0.5717], ["Ga", 0.001, 0.8331, 0.5725], ["Ga", 0.0007, 0.3328, 0.5726], ["N", 0.0, 0.5, 0.558], ["N", 0.1667, 0.8333, 0.558], ["N", 0.0, 0.0, 0.558], ["N", 0.1667, 0.3333, 0.558], ["N", 0.3333, 0.6667, 0.558], ["N", 0.3333, 0.1667, 0.558], ["N", 0.5, 0.5, 0.558], ["N", 0.6667, 0.8333, 0.558], ["N", 0.5, 0.0, 0.558], ["N", 0.6667, 0.3333, 0.558], ["N", 0.8333, 0.6667, 0.558], ["N", 0.8333, 0.1667, 0.558], ["Ga", 0.0, 0.5, 0.514], ["Ga", 0.1667, 0.8333, 0.514], ["Ga", 0.0, 0.0, 0.514], ["Ga", 0.1667, 0.3333, 0.514], ["Ga", 0.3333, 0.6667, 0.514], ["Ga", 0.3333, 0.1667, 0.514], ["Ga", 0.5, 0.5, 0.514], ["Ga", 0.6667, 0.8333, 0.514], ["Ga", 0.5, 0.0, 0.514], ["Ga", 0.6667, 0.3333, 0.514], ["Ga", 0.8333, 0.6667, 0.514], ["Ga", 0.8333, 0.1667, 0.514], ["N", 0.1667, 0.6667, 0.4996], ["N", 0.3333, 1.0, 0.4996], ["N", 0.1667, 0.1667, 0.4996], ["N", 0.3333, 0.5, 0.4996], ["N", 0.5, 0.8333, 0.4996], ["N", 0.5, 0.3333, 0.4996], ["N", 0.6667, 0.6667, 0.4996], ["N", 0.8333, 1.0, 0.4996], ["N", 0.6667, 0.1667, 0.4996], ["N", 0.8333, 0.5, 0.4996], ["N", 0.0, 0.8333, 0.4996], ["N", 1.0, 0.3333, 0.4996], ["Ga", 0.1667, 0.6667, 0.4556], ["Ga", 0.3333, 1.0, 0.4556], ["Ga", 0.1667, 0.1667, 0.4556], ["Ga", 0.3333, 0.5, 0.4556], ["Ga", 0.5, 0.8333, 0.4556], ["Ga", 0.5, 0.3333, 0.4556], ["Ga", 0.6667, 0.6667, 0.4556], ["Ga", 0.8333, 1.0, 0.4556], ["Ga", 0.6667, 0.1667, 0.4556], ["Ga", 0.8333, 0.5, 0.4556], ["Ga", 0.0, 0.8333, 0.4556], ["Ga", 1.0, 0.3333, 0.4556], ["N", 0.0, 0.5, 0.4412], ["N", 0.1667, 0.8333, 0.4412], ["N", 0.0, 0.0, 0.4412], ["N", 0.1667, 0.3333, 0.4412], ["N", 0.3333, 0.6667, 0.4412], ["N", 0.3333, 0.1667, 0.4412], ["N", 0.5, 0.5, 0.4412], ["N", 0.6667, 0.8333, 0.4412], ["N", 0.5, 0.0, 0.4412], ["N", 0.6667, 0.3333, 0.4412], ["N", 0.8333, 0.6667, 0.4412], ["N", 0.8333, 0.1667, 0.4412], ["Ga", 0.0, 0.5, 0.3972], ["Ga", 0.1667, 0.8333, 0.3972], ["Ga", 0.0, 0.0, 0.3972], ["Ga", 0.1667, 0.3333, 0.3972], ["Ga", 0.3333, 0.6667, 0.3972], ["Ga", 0.3333, 0.1667, 0.3972], ["Ga", 0.5, 0.5, 0.3972], ["Ga", 0.6667, 0.8333, 0.3972], ["Ga", 0.5, 0.0, 0.3972], ["Ga", 0.6667, 0.3333, 0.3972], ["Ga", 0.8333, 0.6667, 0.3972], ["Ga", 0.8333, 0.1667, 0.3972], ["N", 0.1667, 0.6667, 0.3828], ["N", 0.3333, 1.0, 0.3828], ["N", 0.1667, 0.1667, 0.3828], ["N", 0.3333, 0.5, 0.3828], ["N", 0.5, 0.8333, 0.3828], ["N", 0.5, 0.3333, 0.3828], ["N", 0.6667, 0.6667, 0.3828], ["N", 0.8333, 1.0, 0.3828], ["N", 0.6667, 0.1667, 0.3828], ["N", 0.8333, 0.5, 0.3828], ["N", 0.0, 0.8333, 0.3828], ["N", 1.0, 0.3333, 0.3828], ["H", 0.3333, 1.0, 0.3599], ["H", 0.1667, 0.1667, 0.3599], ["H", 0.3333, 0.5, 0.3599], ["H", 0.5, 0.8333, 0.3599], ["H", 0.6667, 0.6667, 0.3599], ["H", 0.6667, 0.1667, 0.3599], ["H", 0.8333, 0.5, 0.3599], ["H", 0.0, 0.8333, 0.3599], ["H", 1.0, 0.3333, 0.3599], ["Ga", 0.997, 0.4982, 0.9991], ["Ga", 0.1661, 0.8384, 0.9994], ["Ga", 0.9907, 0.9997, 0.995], ["Ga", 0.1657, 0.3322, 0.0076], ["Ga", 0.3276, 0.6656, 0.9981], ["Ga", 0.3382, 0.17, 0.0001], ["Ga", 0.4961, 0.4972, 0.0011], ["Ga", 0.6618, 0.8265, 0.0034], ["Ga", 0.5011, 0.9996, 0.0021], ["Ga", 0.6658, 0.3341, 0.0002], ["Ga", 0.8308, 0.6664, 0.9983], ["Ga", 0.828, 0.1622, 0.0012], ["N", 0.1622, 0.6674, 0.0129], ["N", 0.3328, 0.0016, 0.015], ["N", 0.165, 0.1632, 0.0126], ["N", 0.3306, 0.5017, 0.0152], ["N", 0.4927, 0.8285, 0.0151], ["N", 0.5006, 0.334, 0.0154], ["N", 0.6646, 0.6601, 0.0154], ["N", 0.8296, 0.9967, 0.0154], ["N", 0.6642, 0.1684, 0.0156], ["N", 0.834, 0.5012, 0.0137], ["N", 0.9974, 0.8364, 0.0123], ["N", 0.9981, 0.3325, 0.0147], ["Ga", 0.1664, 0.6672, 0.0576], ["Ga", 0.3332, 0.0, 0.0585], ["Ga", 0.166, 0.1634, 0.0583], ["Ga", 0.3349, 0.5023, 0.0593], ["Ga", 0.4987, 0.8326, 0.0587], ["Ga", 0.5005, 0.3333, 0.0587], ["Ga", 0.6672, 0.6655, 0.0588], ["Ga", 0.8338, 0.9997, 0.0585], ["Ga", 0.6662, 0.1672, 0.0589], ["Ga", 0.8334, 0.5007, 0.0579], ["Ga", 0.9994, 0.8339, 0.057], ["Ga", 0.9981, 0.3335, 0.0592], ["N", 0.0, 0.5, 0.0728], ["N", 0.1667, 0.8333, 0.0728], ["N", 0.0, 0.0, 0.0728], ["N", 0.1667, 0.3333, 0.0728], ["N", 0.3333, 0.6667, 0.0728], ["N", 0.3333, 0.1667, 0.0728], ["N", 0.5, 0.5, 0.0728], ["N", 0.6667, 0.8333, 0.0728], ["N", 0.5, 0.0, 0.0728], ["N", 0.6667, 0.3333, 0.0728], ["N", 0.8333, 0.6667, 0.0728], ["N", 0.8333, 0.1667, 0.0728], ["Ga", 0.0, 0.5, 0.1168], ["Ga", 0.1667, 0.8333, 0.1168], ["Ga", 0.0, 0.0, 0.1168], ["Ga", 0.1667, 0.3333, 0.1168], ["Ga", 0.3333, 0.6667, 0.1168], ["Ga", 0.3333, 0.1667, 0.1168], ["Ga", 0.5, 0.5, 0.1168], ["Ga", 0.6667, 0.8333, 0.1168], ["Ga", 0.5, 0.0, 0.1168], ["Ga", 0.6667, 0.3333, 0.1168], ["Ga", 0.8333, 0.6667, 0.1168], ["Ga", 0.8333, 0.1667, 0.1168], ["N", 0.1667, 0.6667, 0.1312], ["N", 0.3333, 1.0, 0.1312], ["N", 0.1667, 0.1667, 0.1312], ["N", 0.3333, 0.5, 0.1312], ["N", 0.5, 0.8333, 0.1312], ["N", 0.5, 0.3333, 0.1312], ["N", 0.6667, 0.6667, 0.1312], ["N", 0.8333, 1.0, 0.1312], ["N", 0.6667, 0.1667, 0.1312], ["N", 0.8333, 0.5, 0.1312], ["N", 0.0, 0.8333, 0.1312], ["N", 1.0, 0.3333, 0.1312], ["Ga", 0.1667, 0.6667, 0.1752], ["Ga", 0.3333, 1.0, 0.1752], ["Ga", 0.1667, 0.1667, 0.1752], ["Ga", 0.3333, 0.5, 0.1752], ["Ga", 0.5, 0.8333, 0.1752], ["Ga", 0.5, 0.3333, 0.1752], ["Ga", 0.6667, 0.6667, 0.1752], ["Ga", 0.8333, 1.0, 0.1752], ["Ga", 0.6667, 0.1667, 0.1752], ["Ga", 0.8333, 0.5, 0.1752], ["Ga", 0.0, 0.8333, 0.1752], ["Ga", 1.0, 0.3333, 0.1752], ["N", 0.0, 0.5, 0.1896], ["N", 0.1667, 0.8333, 0.1896], ["N", 0.0, 0.0, 0.1896], ["N", 0.1667, 0.3333, 0.1896], ["N", 0.3333, 0.6667, 0.1896], ["N", 0.3333, 0.1667, 0.1896], ["N", 0.5, 0.5, 0.1896], ["N", 0.6667, 0.8333, 0.1896], ["N", 0.5, 0.0, 0.1896], ["N", 0.6667, 0.3333, 0.1896], ["N", 0.8333, 0.6667, 0.1896], ["N", 0.8333, 0.1667, 0.1896], ["Ga", 0.0, 0.5, 0.2336], ["Ga", 0.1667, 0.8333, 0.2336], ["Ga", 0.0, 0.0, 0.2336], ["Ga", 0.1667, 0.3333, 0.2336], ["Ga", 0.3333, 0.6667, 0.2336], ["Ga", 0.3333, 0.1667, 0.2336], ["Ga", 0.5, 0.5, 0.2336], ["Ga", 0.6667, 0.8333, 0.2336], ["Ga", 0.5, 0.0, 0.2336], ["Ga", 0.6667, 0.3333, 0.2336], ["Ga", 0.8333, 0.6667, 0.2336], ["Ga", 0.8333, 0.1667, 0.2336], ["N", 0.1667, 0.6667, 0.248], ["N", 0.3333, 1.0, 0.248], ["N", 0.1667, 0.1667, 0.248], ["N", 0.3333, 0.5, 0.248], ["N", 0.5, 0.8333, 0.248], ["N", 0.5, 0.3333, 0.248], ["N", 0.6667, 0.6667, 0.248], ["N", 0.8333, 1.0, 0.248], ["N", 0.6667, 0.1667, 0.248], ["N", 0.8333, 0.5, 0.248], ["N", 0.0, 0.8333, 0.248], ["N", 1.0, 0.3333, 0.248], ["H", 0.3333, 1.0, 0.2709], ["H", 0.1667, 0.1667, 0.2709], ["H", 0.3333, 0.5, 0.2709], ["H", 0.5, 0.8333, 0.2709], ["H", 0.6667, 0.6667, 0.2709], ["H", 0.6667, 0.1667, 0.2709], ["H", 0.8333, 0.5, 0.2709], ["H", 0.0, 0.8333, 0.2709], ["H", 1.0, 0.3333, 0.2709], ["Hf", 0.7634, 0.4622, 0.8557], ["O", 0.8167, 0.6543, 0.6718], ["O", 0.0885, 0.3281, 0.8445], ["O", 0.185, 0.8227, 0.6738], ["O", 0.7232, 0.0271, 0.8537], ["Hf", 0.9088, 0.522, 0.7634], ["Hf", 0.3834, 0.1343, 0.8753], ["O", 0.7441, 0.122, 0.9037], ["O", 0.1769, 0.6283, 0.8377], ["O", 0.8742, 0.3568, 0.8481], ["N", 0.962, 0.0106, 0.9537], ["O", 0.6577, 0.078, 0.7976], ["Nb", 0.1474, 0.5309, 0.9273], ["O", 0.6783, 0.3552, 0.958], ["O", 0.8207, 0.8293, 0.7921], ["O", 0.7107, 0.6129, 0.8442], ["Nb", 0.244, 0.8639, 0.7813], ["N", 0.1369, 0.0057, 0.7209], ["O", 0.2023, 0.8829, 0.9584], ["O", 0.2291, 0.482, 0.7967], ["O", 0.813, 0.3401, 0.7241], ["O", 0.002, 0.6235, 0.7228], ["O", 0.6906, 0.3438, 0.6691], ["O", 0.8247, 0.665, 0.957], ["O", 0.5157, 0.0881, 0.8531], ["Hf", 0.3104, 0.9984, 0.7031], ["O", 0.289, 0.1271, 0.672], ["O", 0.5863, 0.5842, 0.9135], ["O", 0.9777, 0.3611, 0.9056], ["O", 0.5931, 0.7678, 0.8159], ["O", 0.9827, 0.008, 0.6687], ["Hf", 0.8009, 0.293, 0.9336], ["Nb", 0.6871, 0.6467, 0.8045], ["Hf", 0.779, 0.1867, 0.7609], ["O", 0.1895, 0.5159, 0.7185], ["Hf", 0.9059, 0.2034, 0.8705], ["O", 0.4958, 0.1884, 0.7153], ["Nb", 0.0622, 0.4502, 0.8175], ["O", 0.8611, 0.0656, 0.7737], ["O", 0.2385, 0.0638, 0.9097], ["Hf", 0.5333, 0.1692, 0.8075], ["N", 0.4975, 0.9967, 0.6746], ["Hf", 0.2579, 0.3537, 0.8739], ["O", 0.4054, 0.3235, 0.8929], ["O", 0.6933, 0.515, 0.7239], ["Hf", 0.7964, 0.683, 0.9158], ["O", 0.7473, 0.4785, 0.9002], ["O", 0.063, 0.1743, 0.8905], ["Hf", 0.1142, 0.0394, 0.8203], ["Hf", 0.8341, 0.5011, 0.6938], ["Hf", 0.5183, 0.8545, 0.702], ["N", 0.3014, 0.6289, 0.9555], ["Hf", 0.7534, 0.9737, 0.9366], ["O", 0.3623, 0.7877, 0.7883], ["Hf", 0.3289, 0.3544, 0.8031], ["O", 0.1797, 0.9401, 0.8554], ["O", 0.7821, 0.5585, 0.7881], ["N", 0.9341, 0.3714, 0.7844], ["O", 0.1513, 0.1855, 0.7902], ["O", 0.4332, 0.8038, 0.8541], ["Hf", 0.9763, 0.9792, 0.7527], ["O", 0.083, 0.9153, 0.7845], ["Hf", 0.6688, 0.1723, 0.6933], ["O", 0.3826, 0.1873, 0.9588], ["Hf", 0.7592, 0.9653, 0.8119], ["O", 0.3666, 0.3598, 0.7286], ["Nb", 0.3619, 0.0156, 0.9381], ["O", 0.5108, 0.6746, 0.7201], ["O", 0.6517, 0.0326, 0.727], ["O", 0.8158, 0.1699, 0.6704], ["O", 0.0058, 0.1458, 0.7251], ["O", 0.1561, 0.6674, 0.9024], ["Nb", 0.1147, 0.13, 0.6952], ["O", 0.5127, 0.5252, 0.6733], ["N", 0.6307, 0.7923, 0.9618], ["O", 0.373, 0.4882, 0.8414], ["O", 0.0049, 0.7952, 0.9008], ["N", 0.5504, 0.8339, 0.9103], ["O", 0.9896, 0.4686, 0.9567], ["O", 0.3316, 0.6588, 0.6725], ["O", 0.4627, 0.4703, 0.9605], ["O", 0.2022, 0.3298, 0.6729], ["Nb", 0.1672, 0.6496, 0.6994], ["O", 0.428, 0.2596, 0.7843], ["Hf", 0.3476, 0.4873, 0.7007], ["O", 0.8246, 0.8799, 0.9046], ["O", 0.4947, 0.9981, 0.9602], ["Hf", 0.5286, 0.3719, 0.9312], ["O", 0.5247, 0.1957, 0.9117], ["O", 0.0814, 0.6651, 0.7817], ["O", 0.6555, 0.827, 0.6738], ["O", 0.3236, 0.8061, 0.7178], ["O", 0.957, 0.6427, 0.8501], ["Hf", 0.0366, 0.0034, 0.914], ["Hf", 0.5247, 0.3351, 0.7437], ["O", 0.2823, 0.2118, 0.8421], ["Nb", 0.4901, 0.6728, 0.9353], ["O", 0.3309, 0.0083, 0.81], ["Hf", 0.6902, 0.6924, 0.7013], ["O", 0.3705, 0.9423, 0.8978], ["O", 0.5875, 0.3272, 0.8365], ["O", 0.0096, 0.5287, 0.6701], ["O", 0.8278, 0.8267, 0.7291], ["N", 0.8026, 0.1555, 0.9603], ["O", 0.9439, 0.0378, 0.8354], ["Hf", 0.3809, 0.67, 0.8195], ["O", 0.2727, 0.4863, 0.9061], ["Nb", 0.1108, 0.7587, 0.8709], ["Nb", 0.5457, 0.9502, 0.8775], ["O", 0.3268, 0.9778, 0.7502], ["O", 0.6539, 0.2761, 0.77], ["O", 0.5095, 0.5271, 0.7864]]}, "structure_after_r2scan": {"lattice_angstrom": [[9.567, 5.524, 0.0], [-9.567, 5.524, 0.0], [0.0, 0.0, 44.48]], "sites_fractional": [["Ga", 0.0024, 0.4995, 0.6289], ["Ga", 0.1686, 0.8309, 0.6329], ["Ga", 0.9985, 0.9991, 0.6287], ["Ga", 0.1706, 0.3311, 0.6312], ["Ga", 0.335, 0.665, 0.6306], ["Ga", 0.3288, 0.1606, 0.6319], ["Ga", 0.5026, 0.5003, 0.632], ["Ga", 0.6673, 0.8335, 0.6312], ["Ga", 0.4975, 0.9968, 0.632], ["Ga", 0.6665, 0.331, 0.6281], ["Ga", 0.8334, 0.6656, 0.6301], ["Ga", 0.8327, 0.1643, 0.6305], ["N", 0.1693, 0.6666, 0.6163], ["N", 0.3317, 0.9967, 0.6167], ["N", 0.1671, 0.1655, 0.6156], ["N", 0.3356, 0.4988, 0.6167], ["N", 0.5006, 0.8317, 0.6166], ["N", 0.4971, 0.3306, 0.6175], ["N", 0.6679, 0.6668, 0.6166], ["N", 0.8308, 0.9976, 0.6157], ["N", 0.6642, 0.1634, 0.6155], ["N", 0.8348, 0.4999, 0.6157], ["N", 0.0019, 0.8311, 0.6173], ["N", 0.0034, 0.3323, 0.6171], ["Ga", 0.1678, 0.6677, 0.5725], ["Ga", 0.3332, 0.9995, 0.573], ["Ga", 0.1673, 0.1671, 0.5723], ["Ga", 0.3337, 0.4999, 0.5728], ["Ga", 0.5003, 0.8336, 0.5728], ["Ga", 0.4986, 0.3328, 0.573], ["Ga", 0.6665, 0.6669, 0.5727], ["Ga", 0.8323, 0.9995, 0.5722], ["Ga", 0.6658, 0.1653, 0.5723], ["Ga", 0.8336, 0.5003, 0.5719], ["Ga", 0.001, 0.8329, 0.5729], ["Ga", 0.0007, 0.3328, 0.5727], ["N", 0.0, 0.5, 0.558], ["N", 0.1667, 0.8333, 0.558], ["N", 0.0, 0.0, 0.558], ["N", 0.1667, 0.3333, 0.558], ["N", 0.3333, 0.6667, 0.558], ["N", 0.3333, 0.1667, 0.558], ["N", 0.5, 0.5, 0.558], ["N", 0.6667, 0.8333, 0.558], ["N", 0.5, 0.0, 0.558], ["N", 0.6667, 0.3333, 0.558], ["N", 0.8333, 0.6667, 0.558], ["N", 0.8333, 0.1667, 0.558], ["Ga", 0.0, 0.5, 0.514], ["Ga", 0.1667, 0.8333, 0.514], ["Ga", 0.0, 0.0, 0.514], ["Ga", 0.1667, 0.3333, 0.514], ["Ga", 0.3333, 0.6667, 0.514], ["Ga", 0.3333, 0.1667, 0.514], ["Ga", 0.5, 0.5, 0.514], ["Ga", 0.6667, 0.8333, 0.514], ["Ga", 0.5, 0.0, 0.514], ["Ga", 0.6667, 0.3333, 0.514], ["Ga", 0.8333, 0.6667, 0.514], ["Ga", 0.8333, 0.1667, 0.514], ["N", 0.1667, 0.6667, 0.4996], ["N", 0.3333, 1.0, 0.4996], ["N", 0.1667, 0.1667, 0.4996], ["N", 0.3333, 0.5, 0.4996], ["N", 0.5, 0.8333, 0.4996], ["N", 0.5, 0.3333, 0.4996], ["N", 0.6667, 0.6667, 0.4996], ["N", 0.8333, 1.0, 0.4996], ["N", 0.6667, 0.1667, 0.4996], ["N", 0.8333, 0.5, 0.4996], ["N", 0.0, 0.8333, 0.4996], ["N", 1.0, 0.3333, 0.4996], ["Ga", 0.1667, 0.6667, 0.4556], ["Ga", 0.3333, 1.0, 0.4556], ["Ga", 0.1667, 0.1667, 0.4556], ["Ga", 0.3333, 0.5, 0.4556], ["Ga", 0.5, 0.8333, 0.4556], ["Ga", 0.5, 0.3333, 0.4556], ["Ga", 0.6667, 0.6667, 0.4556], ["Ga", 0.8333, 1.0, 0.4556], ["Ga", 0.6667, 0.1667, 0.4556], ["Ga", 0.8333, 0.5, 0.4556], ["Ga", 0.0, 0.8333, 0.4556], ["Ga", 1.0, 0.3333, 0.4556], ["N", 0.0, 0.5, 0.4412], ["N", 0.1667, 0.8333, 0.4412], ["N", 0.0, 0.0, 0.4412], ["N", 0.1667, 0.3333, 0.4412], ["N", 0.3333, 0.6667, 0.4412], ["N", 0.3333, 0.1667, 0.4412], ["N", 0.5, 0.5, 0.4412], ["N", 0.6667, 0.8333, 0.4412], ["N", 0.5, 0.0, 0.4412], ["N", 0.6667, 0.3333, 0.4412], ["N", 0.8333, 0.6667, 0.4412], ["N", 0.8333, 0.1667, 0.4412], ["Ga", 0.0, 0.5, 0.3972], ["Ga", 0.1667, 0.8333, 0.3972], ["Ga", 0.0, 0.0, 0.3972], ["Ga", 0.1667, 0.3333, 0.3972], ["Ga", 0.3333, 0.6667, 0.3972], ["Ga", 0.3333, 0.1667, 0.3972], ["Ga", 0.5, 0.5, 0.3972], ["Ga", 0.6667, 0.8333, 0.3972], ["Ga", 0.5, 0.0, 0.3972], ["Ga", 0.6667, 0.3333, 0.3972], ["Ga", 0.8333, 0.6667, 0.3972], ["Ga", 0.8333, 0.1667, 0.3972], ["N", 0.1667, 0.6667, 0.3828], ["N", 0.3333, 1.0, 0.3828], ["N", 0.1667, 0.1667, 0.3828], ["N", 0.3333, 0.5, 0.3828], ["N", 0.5, 0.8333, 0.3828], ["N", 0.5, 0.3333, 0.3828], ["N", 0.6667, 0.6667, 0.3828], ["N", 0.8333, 1.0, 0.3828], ["N", 0.6667, 0.1667, 0.3828], ["N", 0.8333, 0.5, 0.3828], ["N", 0.0, 0.8333, 0.3828], ["N", 1.0, 0.3333, 0.3828], ["H", 0.3333, 1.0, 0.3599], ["H", 0.1667, 0.1667, 0.3599], ["H", 0.3333, 0.5, 0.3599], ["H", 0.5, 0.8333, 0.3599], ["H", 0.6667, 0.6667, 0.3599], ["H", 0.6667, 0.1667, 0.3599], ["H", 0.8333, 0.5, 0.3599], ["H", 0.0, 0.8333, 0.3599], ["H", 1.0, 0.3333, 0.3599], ["Ga", 0.9988, 0.5003, 0.9988], ["Ga", 0.1681, 0.8412, 0.9991], ["Ga", 0.9941, 0.0027, 0.9941], ["Ga", 0.1674, 0.3344, 0.0069], ["Ga", 0.3298, 0.6676, 0.9981], ["Ga", 0.3408, 0.1727, 0.9994], ["Ga", 0.4979, 0.4995, 0.001], ["Ga", 0.6644, 0.8295, 0.0032], ["Ga", 0.5027, 0.0023, 0.0017], ["Ga", 0.6679, 0.3374, 0.9999], ["Ga", 0.833, 0.6686, 0.9976], ["Ga", 0.8296, 0.1652, 0.0001], ["N", 0.1643, 0.67, 0.0128], ["N", 0.3347, 0.0042, 0.0149], ["N", 0.1678, 0.1659, 0.0125], ["N", 0.3325, 0.5036, 0.0153], ["N", 0.495, 0.8313, 0.015], ["N", 0.5025, 0.3364, 0.0152], ["N", 0.6668, 0.6625, 0.0153], ["N", 0.8327, 0.0002, 0.0149], ["N", 0.666, 0.1712, 0.0154], ["N", 0.8362, 0.5037, 0.0137], ["N", 0.9992, 0.8385, 0.0121], ["N", 0.9998, 0.3345, 0.0146], ["Ga", 0.1664, 0.6675, 0.0574], ["Ga", 0.3334, 0.0004, 0.0583], ["Ga", 0.1663, 0.1638, 0.058], ["Ga", 0.3349, 0.5023, 0.0592], ["Ga", 0.4989, 0.833, 0.0585], ["Ga", 0.5007, 0.3335, 0.0585], ["Ga", 0.6676, 0.6657, 0.0586], ["Ga", 0.8343, 0.0004, 0.0581], ["Ga", 0.6664, 0.1675, 0.0586], ["Ga", 0.8337, 0.5011, 0.0577], ["Ga", 0.9993, 0.8342, 0.0567], ["Ga", 0.9983, 0.3335, 0.0589], ["N", 0.0, 0.5, 0.0728], ["N", 0.1667, 0.8333, 0.0728], ["N", 0.0, 0.0, 0.0728], ["N", 0.1667, 0.3333, 0.0728], ["N", 0.3333, 0.6667, 0.0728], ["N", 0.3333, 0.1667, 0.0728], ["N", 0.5, 0.5, 0.0728], ["N", 0.6667, 0.8333, 0.0728], ["N", 0.5, 0.0, 0.0728], ["N", 0.6667, 0.3333, 0.0728], ["N", 0.8333, 0.6667, 0.0728], ["N", 0.8333, 0.1667, 0.0728], ["Ga", 0.0, 0.5, 0.1168], ["Ga", 0.1667, 0.8333, 0.1168], ["Ga", 0.0, 0.0, 0.1168], ["Ga", 0.1667, 0.3333, 0.1168], ["Ga", 0.3333, 0.6667, 0.1168], ["Ga", 0.3333, 0.1667, 0.1168], ["Ga", 0.5, 0.5, 0.1168], ["Ga", 0.6667, 0.8333, 0.1168], ["Ga", 0.5, 0.0, 0.1168], ["Ga", 0.6667, 0.3333, 0.1168], ["Ga", 0.8333, 0.6667, 0.1168], ["Ga", 0.8333, 0.1667, 0.1168], ["N", 0.1667, 0.6667, 0.1312], ["N", 0.3333, 1.0, 0.1312], ["N", 0.1667, 0.1667, 0.1312], ["N", 0.3333, 0.5, 0.1312], ["N", 0.5, 0.8333, 0.1312], ["N", 0.5, 0.3333, 0.1312], ["N", 0.6667, 0.6667, 0.1312], ["N", 0.8333, 1.0, 0.1312], ["N", 0.6667, 0.1667, 0.1312], ["N", 0.8333, 0.5, 0.1312], ["N", 0.0, 0.8333, 0.1312], ["N", 1.0, 0.3333, 0.1312], ["Ga", 0.1667, 0.6667, 0.1752], ["Ga", 0.3333, 1.0, 0.1752], ["Ga", 0.1667, 0.1667, 0.1752], ["Ga", 0.3333, 0.5, 0.1752], ["Ga", 0.5, 0.8333, 0.1752], ["Ga", 0.5, 0.3333, 0.1752], ["Ga", 0.6667, 0.6667, 0.1752], ["Ga", 0.8333, 1.0, 0.1752], ["Ga", 0.6667, 0.1667, 0.1752], ["Ga", 0.8333, 0.5, 0.1752], ["Ga", 0.0, 0.8333, 0.1752], ["Ga", 1.0, 0.3333, 0.1752], ["N", 0.0, 0.5, 0.1896], ["N", 0.1667, 0.8333, 0.1896], ["N", 0.0, 0.0, 0.1896], ["N", 0.1667, 0.3333, 0.1896], ["N", 0.3333, 0.6667, 0.1896], ["N", 0.3333, 0.1667, 0.1896], ["N", 0.5, 0.5, 0.1896], ["N", 0.6667, 0.8333, 0.1896], ["N", 0.5, 0.0, 0.1896], ["N", 0.6667, 0.3333, 0.1896], ["N", 0.8333, 0.6667, 0.1896], ["N", 0.8333, 0.1667, 0.1896], ["Ga", 0.0, 0.5, 0.2336], ["Ga", 0.1667, 0.8333, 0.2336], ["Ga", 0.0, 0.0, 0.2336], ["Ga", 0.1667, 0.3333, 0.2336], ["Ga", 0.3333, 0.6667, 0.2336], ["Ga", 0.3333, 0.1667, 0.2336], ["Ga", 0.5, 0.5, 0.2336], ["Ga", 0.6667, 0.8333, 0.2336], ["Ga", 0.5, 0.0, 0.2336], ["Ga", 0.6667, 0.3333, 0.2336], ["Ga", 0.8333, 0.6667, 0.2336], ["Ga", 0.8333, 0.1667, 0.2336], ["N", 0.1667, 0.6667, 0.248], ["N", 0.3333, 1.0, 0.248], ["N", 0.1667, 0.1667, 0.248], ["N", 0.3333, 0.5, 0.248], ["N", 0.5, 0.8333, 0.248], ["N", 0.5, 0.3333, 0.248], ["N", 0.6667, 0.6667, 0.248], ["N", 0.8333, 1.0, 0.248], ["N", 0.6667, 0.1667, 0.248], ["N", 0.8333, 0.5, 0.248], ["N", 0.0, 0.8333, 0.248], ["N", 1.0, 0.3333, 0.248], ["H", 0.3333, 1.0, 0.2709], ["H", 0.1667, 0.1667, 0.2709], ["H", 0.3333, 0.5, 0.2709], ["H", 0.5, 0.8333, 0.2709], ["H", 0.6667, 0.6667, 0.2709], ["H", 0.6667, 0.1667, 0.2709], ["H", 0.8333, 0.5, 0.2709], ["H", 0.0, 0.8333, 0.2709], ["H", 1.0, 0.3333, 0.2709], ["Hf", 0.7582, 0.471, 0.8524], ["O", 0.815, 0.6457, 0.6724], ["O", 0.0874, 0.3369, 0.8439], ["O", 0.1811, 0.8156, 0.6745], ["O", 0.7463, 0.0408, 0.8518], ["Hf", 0.8761, 0.4844, 0.7642], ["Hf", 0.4024, 0.1478, 0.875], ["O", 0.7414, 0.123, 0.9027], ["O", 0.1917, 0.6493, 0.8416], ["O", 0.874, 0.3701, 0.8443], ["N", 0.9732, 0.0174, 0.9527], ["O", 0.6477, 0.0624, 0.7962], ["Nb", 0.1508, 0.5353, 0.928], ["O", 0.6796, 0.3617, 0.9582], ["O", 0.8067, 0.8037, 0.7869], ["O", 0.6949, 0.613, 0.8438], ["Nb", 0.238, 0.8464, 0.7815], ["N", 0.1402, 0.0056, 0.7217], ["O", 0.205, 0.8873, 0.9582], ["O", 0.2248, 0.4758, 0.7962], ["O", 0.8068, 0.3278, 0.7241], ["O", 0.9985, 0.6073, 0.726], ["O", 0.6875, 0.3394, 0.6699], ["O", 0.8297, 0.6664, 0.9564], ["O", 0.5178, 0.0802, 0.8514], ["Hf", 0.3087, 0.9937, 0.7034], ["O", 0.2914, 0.1244, 0.6724], ["O", 0.5947, 0.5928, 0.9139], ["O", 0.9664, 0.3691, 0.9047], ["O", 0.5863, 0.7531, 0.8128], ["O", 0.9879, 0.0129, 0.6692], ["Hf", 0.7902, 0.2919, 0.9324], ["Nb", 0.6772, 0.6316, 0.8028], ["Hf", 0.7678, 0.161, 0.7604], ["O", 0.1898, 0.5087, 0.7186], ["Hf", 0.9118, 0.229, 0.8699], ["O", 0.4935, 0.1802, 0.7173], ["Nb", 0.0537, 0.4557, 0.812], ["O", 0.8561, 0.0503, 0.7744], ["O", 0.2486, 0.0725, 0.908], ["Hf", 0.5333, 0.1615, 0.8077], ["N", 0.4931, 0.9899, 0.6746], ["Hf", 0.2515, 0.3477, 0.8725], ["O", 0.4068, 0.3306, 0.8928], ["O", 0.6984, 0.5103, 0.727], ["Hf", 0.8105, 0.6887, 0.9146], ["O", 0.7508, 0.4862, 0.8978], ["O", 0.0578, 0.174, 0.8883], ["Hf", 0.1232, 0.0213, 0.8198], ["Hf", 0.833, 0.494, 0.6949], ["Hf", 0.5119, 0.8427, 0.7008], ["N", 0.308, 0.6318, 0.9556], ["Hf", 0.7623, 0.979, 0.9359], ["O", 0.3489, 0.7637, 0.7874], ["Hf", 0.3183, 0.3416, 0.8021], ["O", 0.1934, 0.936, 0.8554], ["O", 0.779, 0.5323, 0.7965], ["N", 0.9289, 0.3448, 0.7822], ["O", 0.1477, 0.1654, 0.789], ["O", 0.4618, 0.8115, 0.8537], ["Hf", 0.9781, 0.9715, 0.7531], ["O", 0.0766, 0.8889, 0.7841], ["Hf", 0.6643, 0.1651, 0.6933], ["O", 0.3857, 0.1918, 0.9582], ["Hf", 0.7594, 0.9487, 0.8123], ["O", 0.3583, 0.3468, 0.7277], ["Nb", 0.3628, 0.0202, 0.9378], ["O", 0.5114, 0.6679, 0.7201], ["O", 0.6461, 0.0197, 0.726], ["O", 0.8129, 0.1668, 0.6704], ["O", 0.0052, 0.1409, 0.7263], ["O", 0.1606, 0.6754, 0.9044], ["Nb", 0.1176, 0.1315, 0.6966], ["O", 0.5129, 0.519, 0.6734], ["N", 0.6414, 0.8019, 0.9618], ["O", 0.3714, 0.4821, 0.8396], ["O", 0.0146, 0.8027, 0.9008], ["N", 0.5579, 0.8385, 0.9101], ["O", 0.9932, 0.4707, 0.957], ["O", 0.3334, 0.6556, 0.6728], ["O", 0.4666, 0.4774, 0.9605], ["O", 0.203, 0.3276, 0.6727], ["Nb", 0.1625, 0.6414, 0.7008], ["O", 0.4214, 0.2406, 0.7843], ["Hf", 0.3484, 0.4825, 0.7006], ["O", 0.8296, 0.882, 0.9044], ["O", 0.4958, 0.0038, 0.9602], ["Hf", 0.5341, 0.3846, 0.9299], ["O", 0.5422, 0.2125, 0.9109], ["O", 0.0571, 0.6146, 0.7881], ["O", 0.655, 0.8202, 0.6734], ["O", 0.3207, 0.797, 0.7179], ["O", 0.9551, 0.6519, 0.8504], ["Hf", 0.0427, 0.0046, 0.9122], ["Hf", 0.5175, 0.3293, 0.745], ["O", 0.2787, 0.2071, 0.8415], ["Nb", 0.5001, 0.6811, 0.9356], ["O", 0.3309, 0.9939, 0.8086], ["Hf", 0.6915, 0.6887, 0.7014], ["O", 0.3938, 0.9585, 0.8985], ["O", 0.5722, 0.313, 0.8394], ["O", 0.0071, 0.5239, 0.6708], ["O", 0.8338, 0.8278, 0.7268], ["N", 0.805, 0.1603, 0.9592], ["O", 0.941, 0.9857, 0.8317], ["Hf", 0.3772, 0.6646, 0.8219], ["O", 0.2577, 0.4769, 0.9049], ["Nb", 0.1204, 0.7513, 0.8686], ["Nb", 0.5641, 0.9609, 0.8776], ["O", 0.3169, 0.9585, 0.7504], ["O", 0.6642, 0.2825, 0.7711], ["O", 0.5076, 0.4997, 0.7825]]}, "definitions": "The barrier for holes is the channel's valence edge less the insulator's, and that for electrons is the insulator's conduction edge less the channel's. By our own rule, the glass's valence edge passes over one filled level for every 20 anions, which in oxides usually puts it 0.2 to 0.7 eV under the highest, and with nitrogen can put it further. Its conduction edge passes over up to as many empty levels that are spread over fewer than ten atoms.", "run_times": ["r²SCAN and HSE06 on the channel's crystal (4 atoms): 11 s on 16 vCPUs (Intel Xeon).", "melt, quench and vibrations of the glass with PET-MAD, 6 runs (101 atoms): 1,010 to 2,439 s each on 4 vCPUs (AMD EPYC, Intel Xeon).", "r²SCAN relaxation of the glass in the DFT code, 6 runs (101 atoms): 142 to 716 s each on 16 vCPUs (AMD EPYC, Intel Xeon).", "levels of the glass in the DFT code, once with HSE06 and twice with dielectric-dependent PBE0, 6 runs (101 atoms): 367 to 940 s each on 16 vCPUs (AMD EPYC, Intel Xeon).", "melt and quench of the insulator on the channel with PET-MAD, 10 runs (280 atoms): 668 to 1,831 s each on 16 vCPUs (AMD EPYC, Intel Xeon).", "r²SCAN relaxation of the stack in the DFT code, 10 runs (370 atoms): 425 to 1,279 s each on 16 vCPUs (Intel Xeon)."]}